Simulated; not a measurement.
{"formula": "FeS2", "space_group": "Pnnm", "property": "doping limits", "method": {"name": "r²SCAN supercells of the charged native defects, at one k-point, corrected for their size, and set against HSE06's band edges", "program": "VASP 6.6.1, with our DFT code for the band edges and the permittivity, and pydefect 0.10.1 for the correction", "known_error": "Where two crystals' limits differed by 0.75 eV or more, the one with the lower value had reached the higher measured carrier density in 26 of 26 p-type pairs, mostly against three oxides, and 36 of 47 n-type ones, and in wide gaps the limits can be too hopeful by 0.7 eV or more."}, "notes": ["A limit is the Fermi level at which the first of these native defects costs nothing, and says nothing of whether a dopant dissolves or is shallow.", "The remaining notes are on the crystal's structure and ground state.", "The gap in r²SCAN is typically 20 to 30% too narrow, by our tests."], "values": {"host_band_gap_eV": 2.24, "p_type_limit_above_valence_band_eV": -0.52, "n_type_limit_below_conduction_band_eV": 0.12, "growth_for_these_limits": "the best for each doping"}, "structure": {"cell": {"a": 4.431, "b": 5.401, "c": 3.379}, "sites": [["Fe", "2a", 0, 0, 0], ["S", "4g", 0.201, 0.3778, 0]], "relaxed_in": "r²SCAN", "starting_structure": "a measured one from the Crystallography Open Database"}, "ground_state": {"method": "r²SCAN", "program": "our DFT code", "energy_above_hull_meV_per_atom": 0, "magnetic_order": "none"}, "notes_on_the_results": {"notes": ["The limits are from vacancies of Fe and S; the vacancy of a whole S₂ group; interstitial Fe and S; the antisites Fe on S and S on Fe. Net charges are in brackets, with any spin. The elements' usual charges are no guide here, so each is taken with its electrons paired at growing charges of both signs, up to one that is too great for it, and beyond 4 only as far as its ions' full charges lead. Unpaired electrons are tried where one of those states has a level for them. A listed state needn't be the defect's stable one anywhere in the gap, and at a high charge may include carriers that the host traps beside it. High spins are tried on an added Fe atom, but seldom on those around a defect. A defect that rebuilds its bonds in a way that wasn't calculated may cost less, which would make a limit too hopeful. No group was calculated as an interstitial. The supercell has 60 atoms, and its images lie 9.7 Å apart. There, at one mean-value k-point, away from Γ, VASP relaxed 142 defect structures with PBEsol, and then, with r²SCAN, each defect's best at each charge that it held. A relaxation stops, often at its first step in the second functional, once it is predicted to gain under 4 meV more in the first or 8 meV in the second, and that gain is counted. One that runs out of steps may have up to 50 meV left. The size correction (after Kumagai and Oba) uses a static permittivity of 16 to 20 by axis.", "Aligned by the mean electrostatic potential, HSE06's valence-band top lies 0.66 eV below r²SCAN's, and its conduction-band bottom 0.28 eV above r²SCAN's, whose gap is 1.30 eV with the supercell's settings. HSE06 may make the gap of a non-magnetic compound of Fe far too wide, as it does that of pyrite, FeS₂, by over 1 eV, and the limits then too deep. The chemical potentials are bounded by the crystal's competing phases, calculated in our DFT code with r²SCAN at 0 K. Any lower form of its own formula is ignored.", "p-type limit: −0.52 eV, counted from the valence-band top into the gap, and so inside the band. Only with the Fermi level there would S on Fe (4+) and the Fe vacancy (2+, spin 1) cost nothing. This is in the growth that favours p-type doping most, with chemical potentials, counted from the elements at 0 K, of −0.79 eV for Fe and −0.38 eV for S, in equilibrium with solid Fe₄S₅ from Alexandria. The limit depends on how stable solid Fe₄S₅ really is, for which only a predicted structure was used.", "In that growth, with the Fermi level at the valence-band top, the formation energies, in the order in which the donors would pin it, are 2.09 eV for S on Fe (4+), 1.05 eV for the Fe vacancy (2+, spin 1), 2.18 eV for interstitial Fe (4+, spin 2), 1.66 eV for interstitial Fe (3+, spin 3/2), 2.22 eV for the Fe vacancy (4+), 2.08 eV for the S vacancy (3+, spin 1/2), 2.14 eV for the Fe vacancy (3+, spin 1/2), 2.24 eV for S on Fe (3+, spin 1/2), 1.91 eV for interstitial Fe (2+, spin 2), 4.85 eV for interstitial S (4+), 2.67 eV for S on Fe (2+), 4.06 eV for interstitial S (3+, spin 1/2), 1.44 eV for the Fe vacancy (+, spin 1/2), 3.40 eV for the S vacancy (2+), 3.58 eV for Fe on S (2+), 4.33 eV for interstitial S (2+), 2.23 eV for the S vacancy (+, spin 1/2), 2.55 eV for interstitial Fe (+, spin 3/2), 5.39 eV for the S₂ vacancy (2+), 4.95 eV for the S₂ vacancy (+, spin 1/2) and 5.20 eV for interstitial S (+, spin 1/2). Where a defect costs more at a greater charge, by these energies it never takes that charge with the Fermi level in the gap. S on Fe (4+) has 6 S at 2.38 to 2.44 Å, where Fe had 6 S at 2.24 Å.", "n-type limit: 0.12 eV, counted from the conduction-band bottom into the gap. With the Fermi level there, the Fe vacancy (2−) costs nothing. By HSE06's edges that is too near the edge to tell whether n-type doping is hindered. This is in the same growth. The limit depends on how stable solid Fe₄S₅ really is, for which only a predicted structure was used.", "In that growth, with the Fermi level at the conduction-band bottom, the formation energies, in the order in which the acceptors would pin it, are −0.25 eV for the Fe vacancy (2−), 1.09 eV for the S vacancy (4−, spin 1), 0.86 eV for the S vacancy (3−, spin 1/2), 2.76 eV for the S₂ vacancy (5−, spin 3/2), 1.15 eV for the S vacancy (2−, spin 1), 1.94 eV for Fe on S (3−, spin 5/2), 2.69 eV for Fe on S (4−, spin 2), 3.45 eV for Fe on S (5−, spin 3/2), 2.77 eV for the S₂ vacancy (4−, spin 1), 2.29 eV for interstitial Fe (3−, spin 1/2), 3.21 eV for interstitial Fe (4−), 0.84 eV for the Fe vacancy (−, spin 1/2), 1.95 eV for Fe on S (2−, spin 2), 2.96 eV for the S₂ vacancy (3−, spin 1/2), 2.52 eV for interstitial Fe (2−, spin 1), 3.42 eV for the S₂ vacancy (2−, spin 1), 1.87 eV for the S vacancy (−, spin 1/2), 2.46 eV for Fe on S (−, spin 3/2), 5.10 eV for S on Fe (2−, spin 1), 5.77 eV for interstitial S (2−), 3.03 eV for interstitial Fe (−, spin 3/2), 4.04 eV for the S₂ vacancy (−, spin 1/2), 4.85 eV for S on Fe (−, spin 1/2) and 5.86 eV for interstitial S (−, spin 1/2). Where a defect costs more at a greater charge, by these energies it never takes that charge with the Fermi level in the gap. Around the Fe vacancy (2−), its 6 nearest S (at first 2.24 Å away) move by under 0.05 Å on average.", "The S vacancy (4+), the S₂ vacancy (4+), the S₂ vacancy (3+), Fe on S (4+), Fe on S (+) and Fe on S (3+) are left out, since each doesn't hold that charge here, and takes electrons from the valence band or from distant atoms. S on Fe (+), the Fe vacancy (4−), the Fe vacancy (3−), the S vacancy (5−), interstitial S (4−), interstitial S (3−), S on Fe (4−) and S on Fe (3−) are left out, since each doesn't hold that charge here, and gives electrons to the conduction band or to distant atoms. Whether a defect holds a charge was tested only in PBEsol or r²SCAN, so a state that is left out might be held with the Fermi level between r²SCAN's band edge and HSE06's. Both limits lie beyond r²SCAN's own band edges, so such a state could pin the Fermi level sooner. A hole or an electron in a wide orbital that is made of a band's own states is taken to move with that band's edge from r²SCAN to HSE06. The formation energies above include that change, which is 1.32 eV for the Fe vacancy (4+), 1.32 eV for the Fe vacancy (3+, spin 1/2), 1.32 eV for the S vacancy (2+), 0.66 eV for the S vacancy (3+, spin 1/2), 1.32 eV for the S₂ vacancy (2+), 0.66 eV for the S₂ vacancy (+, spin 1/2), 0.66 eV for interstitial Fe (4+, spin 2), 0.28 eV for the S vacancy (4−, spin 1), 0.55 eV for interstitial Fe (4−), 0.55 eV for Fe on S (4−, spin 2), 0.28 eV for Fe on S (5−, spin 3/2) and 0.28 eV for S on Fe (2−, spin 1)."]}, "run_times": {"this_property": ["Our DFT code, r²SCAN single point (6 atoms, 120 k-points): 3 s on 4 vCPUs (Intel Xeon 6975P-C).", "Our DFT code, HSE06 single point with band energies (6 atoms, 250 k-points, bands at 10 k-points): 1.9 min on 16 vCPUs (Intel Xeon).", "Our DFT code, r²SCAN single point with band energies (6 atoms, 324 k-points, bands at 4 k-points): 12 s on 4 vCPUs (AMD EPYC 7R43).", "Our DFT code, r²SCAN DFPT Γ-point phonons, permittivity and Born charges with their ground state (6 atoms, 200 k-points, further k-points of its own for the field's response): 47 s on 4 vCPUs (Intel Xeon Platinum 8275CL).", "pydefect, finite-size charge corrections, 226 runs: 2 to 4 s each on 4 vCPUs, summing to 9.8 min.", "Its runs, timed or not, include those on the perfect crystal, and any on an element, but not those behind its hull of competing phases."]}}